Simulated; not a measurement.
{"formula": "C4H14I6N2Pb", "space_group": "P2_1/c", "property": "band gap", "method": {"name": "HSE06, without phonons or spin–orbit coupling, but for the values that name the coupling", "program": "dft", "known_error": "In our tests on ten halides of Tl or Pb, HSE06 without spin–orbit coupling missed the measured gap by 0.3 eV on average, either way."}, "notes": ["The change that spin–orbit coupling makes to the gap is from HSE06 made self-consistent with it.", "HSE06's band edges weren't searched for again with the coupling, so its gap with that may really be narrower.", "In our tests on five halides of Tl or Pb, HSE06's gap with the coupling was 0.4 to 1.0 eV narrower than the measured one."], "caution": "The crystal's structure or ground state is in some doubt; see the notes after the results.", "structure": {"cell": {"a": 12.493, "b": 8.805, "c": 8.626, "beta": 97.93}, "sites": [["N", "4e", 0.2086, 0.0255, 0.6162], ["H", "4e", 0.1462, 0.5437, 0.0691], ["H", "4e", 0.1948, 0.1342, 0.5719], ["H", "4e", 0.2093, 0.0336, 0.7362], ["H", "4e", 0.2844, 0.7315, 0.6287], ["H", "4e", 0.3069, 0.5437, 0.951], ["H", "4e", 0.3554, 0.6643, 0.2895], ["H", "4e", 0.3744, 0.0569, 0.6139], ["Pb", "2a", 0, 0, 0], ["C", "4e", 0.3149, 0.5313, 0.078], ["C", "4e", 0.3431, 0.6788, 0.1628], ["I", "4e", 0.0557, 0.6981, 0.8155], ["I", "4e", 0.2484, 0.0932, 0.0279], ["I", "4e", 0.4941, 0.7375, 0.6033]], "relaxed_in": "r²SCAN+rVV10", "starting_structure": "a measured one from the Crystallography Open Database"}, "values": {"band_gap_eV": 2.82, "gap_type": "direct", "valence_top_at": "Γ", "conduction_bottom_at": "Γ", "least_direct_gap_eV": 2.82, "band_gap_with_spin_orbit_eV": 1.99, "least_direct_gap_with_spin_orbit_eV": 1.99}, "ground_state": {"method": "r²SCAN+rVV10", "program": "dft", "energy_above_hull_meV_per_atom": 78, "band_gap_eV": 2.5, "band_gap_with_spin_orbit_eV": 1.7, "magnetic_order": "none"}, "notes_on_the_results": {"notes": ["The remaining notes are on the crystal's structure and ground state.", "The ground state's band edges weren't searched for again with spin–orbit coupling, so its gap with that may be too wide."]}, "run_times": {"this_property": ["HSE06 single point with band energies (54 atoms, 8 k-points, bands at 4 k-points): 37 s on 32 vCPUs (AMD EPYC).", "HSE06 single point (54 atoms, 4 k-points): 18 s on 32 vCPUs (AMD EPYC).", "HSE06+SOC single point (54 atoms, 4 k-points): 80 s on 32 vCPUs (AMD EPYC).", "Together these used 72 vCPU-minutes."]}}